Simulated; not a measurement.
{"formula": "SrRuO3", "space_group": "Pnma", "property": "relaxed structure and formation energy", "method": {"name": "r²SCAN", "program": "dft", "known_error": "On oxides and halides in our tests, it missed measured formation enthalpies by 0.07 eV per atom and volumes by 1% on average."}, "notes": ["A learned potential took the relaxation's first steps, and DFT finished it. No distortion of lower symmetry was looked for, except any that an order of spins or orbitals brings, so the crystal may be unstable against one.", "The hull is built from a list of measured and predicted phases of these elements, in the same method. Most of those were relaxed by a learned potential and then loosely by DFT, which in a few left the potential's cell as it was.", "In our tests the cohesive energies of 22 transition metals missed by 0.4 eV per atom on average, and a compound carries its elements' errors in proportion.", "The states at the Fermi level are averaged over about 0.1 eV.", "A label such as O1 counts that element's sites, in the structure's order.", "The formation energy is relative to fcc Sr (ferromagnetic in r²SCAN, unlike the real metal; the moments lower it by about 8 meV per atom), hcp Ru and O₂ molecules.", "Without a U, r²SCAN can turn an insulating oxide or halide with moments into a metal.", "The calculation leaves out spin–orbit coupling, which is strong on Ru, and can change or remove the moments, and with them the order and any gap.", "r²SCAN can give a metal moments that are too large, or that the real one lacks, and can choose the wrong order."], "structure": {"cell": {"a": 5.543, "b": 7.848, "c": 5.579}, "sites": [["Sr", "4c", 0.0227, 0.25, 0.4968], ["Ru", "4a", 0, 0, 0], ["O", "4c", 0.4957, 0.25, 0.556], ["O", "8d", 0.2206, 0.5291, 0.7208]], "relaxed_in": "r²SCAN", "before_relaxation": {"source": "a calculated one from the Materials Project", "space_group": "Pnma", "cell": {"a": 5.543, "b": 7.877, "c": 5.575}, "sites": [["Sr", "4c", 0.0224, 0.25, 0.4966], ["Ru", "4a", 0, 0, 0], ["O", "4c", 0.4963, 0.25, 0.5552], ["O", "8d", 0.2208, 0.5287, 0.721]]}}, "values": {"formation_energy_eV_per_atom": -2.052, "energy_above_hull_meV_per_atom": 0, "cohesive_energy_eV_per_atom": 5.37, "band_gap_eV": 0.0, "states_at_fermi_level_per_eV_per_atom": 0.24, "unenhanced_sommerfeld_coefficient_mJ_per_K2_per_mol_of_atoms": 0.57, "density_g_per_cm3": 6.48, "volume_Å3_per_atom": 12.13, "magnetic_order": "ferromagnetic", "kind_of_order_is_decided_in_this_method": true, "net_moment_μB_per_formula_unit": 2.0, "dimensions_of_bonding": 3, "is_polar": false, "nearest_neighbours_Å": {"Ru–O": 1.99, "Sr–O": 2.5}, "neighbours": {"Sr": "12 O at 2.50 to 3.18 Å [distorted SrO₁₂ cuboctahedron]", "Ru": "6 O at 1.99 Å [RuO₆ octahedron]", "O1": "2 Ru at 1.99 Å (162° apart) and 4 Sr at 2.50 to 3.09 Å", "O2": "2 Ru at 1.99 Å (161° apart) and 3 Sr (1 at 2.51, 1 at 2.72 and 1 at 2.75 Å)"}, "shortest_distances_of_other_pairs_Å": {"Sr–Ru": 3.29, "Sr–Sr": 3.91, "Ru–Ru": 3.92}, "lowest_mixture_of_other_formulas": [{"formula": "Sr4Ru3O10", "space_group": "Cmce", "share_of_atoms": 0.85, "formation_energy_eV_per_atom": -2.18, "structure_is_from": "the Materials Project"}, {"formula": "RuO2", "space_group": "P4_2/mnm", "share_of_atoms": 0.15, "formation_energy_eV_per_atom": -1.193, "structure_is_from": "the Materials Project"}], "energy_above_that_mixture_meV_per_atom": -19}, "measured": ["The measured magnetic order is ferromagnetic, at 5 K, by SQUID magnetometry, on a single crystal (Kunkemöller et al., arXiv:1602.06171, 2016).", "The measured net moment is about 1.62 μB per formula unit, extrapolated to 0 K, by SQUID magnetometry, on a single crystal (Snyder, arXiv:1904.12193, 2019).", "The measured ordered moment of its Ru atoms is 1.4 μB, at a low temperature, by neutron diffraction, on a powder (Lee et al., arXiv:1310.1686, 2013).", "The measured Curie temperature is 163 K, from Arrott plots of the magnetisation, on a single crystal (Snyder, arXiv:1904.12193, 2019).", "The measured spin-wave stiffness is 94.2 meV Å², at 10 K, by inelastic neutron scattering, on coaligned single crystals (Jenni et al., arXiv:2305.05497, 2023).", "The measured isotropic shear modulus is 60.1 GPa, at 97% of the theoretical density, at room temperature, from the speeds of sound, on a sintered polycrystal (Maekawa, thesis, 2008). In a magnet, the spins and their domains can soften a measured modulus.", "The measured isotropic Young's modulus is 161 GPa, at 97% of the theoretical density, at room temperature, from the speeds of sound, on a sintered polycrystal (Maekawa, thesis, 2008). In a magnet, the spins and their domains can soften a measured modulus.", "The measured isotropic Poisson's ratio is 0.343, at room temperature, from the speeds of sound, on a polycrystal (Maekawa, thesis, 2008).", "The measured hardness is 10.3 GPa, a Vickers hardness, under 9.8 N, at room temperature, by indentation, on a sintered polycrystal (Maekawa, thesis, 2008).", "The measured longitudinal speed of sound is 6.31 km/s, at 97% of the theoretical density, at room temperature, by ultrasonic pulse-echo, on a sintered polycrystal (Maekawa, thesis, 2008).", "The measured transverse speed of sound is 3.08 km/s, at 97% of the theoretical density, at room temperature, by ultrasonic pulse-echo, on a sintered polycrystal (Maekawa, thesis, 2008).", "The measured Debye temperature is 368 K, from the low-temperature heat capacity, on a polycrystal (Allen et al., arXiv:cond-mat/9601106, 1996).", "Another published value of the Debye temperature is 448 K, at 97% of the theoretical density, from the speeds of sound, on a sintered polycrystal (Maekawa, thesis, 2008).", "The measured resistivity is 200 μΩ cm, one of several crystals that differ up to twofold, at room temperature, by a four-probe measurement (Allen et al., arXiv:cond-mat/9601106, 1996).", "The measured Sommerfeld coefficient is 30 mJ/K² per mole of formula units, from 1 to 7 K, by relaxation calorimetry, on a polycrystal (Allen et al., arXiv:cond-mat/9601106, 1996).", "The measured hyperfine field of its Ru atoms is 35.2 T, at 4.2 K, by ruthenium-99 Mössbauer spectroscopy (Gibb et al., Journal of the Chemical Society, Dalton Transactions, 1973).", "A real order can be non-collinear, or repeat over a longer distance than any of the few arrangements that are calculated.", "A measured moment includes the orbital part, which a calculation without spin–orbit coupling leaves out.", "An ordered moment that is measured by neutrons includes the orbital part, and in an antiferromagnet is lowered by zero-point fluctuations of the spins, while a calculated one is the spin within a sphere.", "Measured: Sommerfeld coefficient 6.6 mJ/(K²·mol of atoms).", "Measured: band gap 0 eV (a metal, no gap).", "Measured: density 6.484 g/cm³ (orthorhombic).", "Measured: density 6518 kg/m³ (orthorhombic perovskite).", "Measured: saturation moment per atom 0.28 μB (orthorhombic perovskite).", "Measured: saturation moment per atom 0.32 μB (orthorhombic perovskite, single crystal, magnetization).", "Measured: volume 12.08 Å³/atom (diffraction)."], "notes_on_the_results": {"notes": ["Another structure of this formula, one from the Materials Project in space group Imma, lies 3 meV per atom above the crystal, which counts as a tie, and has nearly the same volume.", "The relaxed crystal is itself among the listed phases, one from the Materials Project, and the Materials Project or the COD lists a sample in its space group.", "It has no gap, as the valence and conduction bands overlap, by at least 0.63 eV."]}, "run_times": {"relaxation_and_ground_state": ["r²SCAN single point, 2 runs (20 atoms): 9 s (120 k-points, light settings) and 54 s (36 k-points, spin-polarised) on 4 vCPUs.", "r²SCAN single point, 25 runs (spin-polarised): from 8 s to 2.4 min (both of those: 20 atoms, 120 k-points, light settings) on 16 vCPUs, summing to 17 min.", "r²SCAN relaxation, 3 runs (spin-polarised): from 1.9 min (20 atoms, 150 k-points, 5 steps) to 10 min (40 atoms, 96 k-points, 7 steps) on 16 vCPUs, summing to 19 min.", "r²SCAN single point with band energies, 4 runs (20 atoms, 392 k-points, spin-polarised): from 48 s (bands at 17 k-points) to 1.8 min (bands at 176 k-points) on 16 vCPUs, summing to 4.6 min.", "Together these used 11 vCPU-hours."]}}